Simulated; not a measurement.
{"formula": "NbCo3In2", "space_group": "P4/mmm", "property": "magnetic ground state among collinear orders", "method": {"name": "r²SCAN", "program": "dft", "known_error": "On metals of V to Ni other than oxides and halides in our tests, it told rightly whether a magnet has a net moment or is an antiferromagnet in 82 of 96, made strong magnets' net moments 14% too large on average, and gave moments to 13 of 22 that have no magnetic order. Its competing phases and elements may have used any of our builds. Put on one zero, their energies agreed within 0.13 meV per atom in nine of ten, but about one magnetic run in fifty ended in another state."}, "notes": ["The moments are spins alone, and a site's is that within a sphere whose radius is about 0.4 of its atom's shortest bond.", "A label such as Co1 counts that element's sites, in the structure's order.", "r²SCAN puts the magnetic metals Cr, Fe and Co too low in energy beside many of their compounds, so one that has been made can seem unstable, most of all where that element is among its competing phases.", "Plain r²SCAN's moments in the antiferromagnetic metals that we tested were about right where the measured ones are large, but 1 to 2 μB too high where those are about 2 μB or less. Plain r²SCAN also gives moments, small or large, to many metals that have no magnetic order."], "caution": "Some of these results are doubtful; see the notes after them.", "structure": {"cell": {"a": 3.108, "c": 9.405}, "sites": [["Nb", "1a", 0, 0, 0], ["Co", "1d", 0.5, 0.5, 0.5], ["Co", "2h", 0.5, 0.5, 0.1529], ["In", "2g", 0, 0, 0.329]], "relaxed_in": "r²SCAN", "starting_structure": "a guess, made by putting other elements into a known structure and scaling its cell"}, "values": {"magnetic_order": "antiferromagnetic", "kind_of_order_is_decided_in_this_method": true, "net_moment_μB_per_formula_unit": 0.0, "site_moments_μB": {"Co1": [1.42, -1.42], "Co2": [1.5, -1.5]}, "list_of_orders": [{"order": "the ground state's order (spins opposed in all of the Co2–Co2 pairs at 2.88 Å, all of the Co1–Co1 pairs at 3.09 Å and none of the Co1–Co2 pairs at 3.25 Å)", "energy_meV_per_magnetic_atom": -22}, {"order": "spins opposed in all of the Co2–Co2 pairs at 2.88 Å, half of the Co1–Co1 pairs at 3.09 Å and none of the Co1–Co2 pairs at 3.25 Å", "energy_meV_per_magnetic_atom": -21}, {"order": "spins opposed in none of the Co2–Co2 pairs at 2.88 Å, half of the Co1–Co1 pairs at 3.09 Å and none of the Co1–Co2 pairs at 3.25 Å", "energy_meV_per_magnetic_atom": -20}, {"order": "parallel spins (1.0 to 1.3 μB on Co)", "energy_meV_per_magnetic_atom": 0}]}, "ground_state": {"method": "r²SCAN", "program": "dft", "energy_above_hull_meV_per_atom": 116}, "notes_on_the_results": {"notes": ["By their coarse meshes of k-points, the list's energies can be several meV off.", "Spins are opposed in all of the Co2–Co2 pairs at 2.88 Å and in all of the Co1–Co1 pairs at 3.11 Å.", "This is the lowest state found from 14 collinear starts. The list's distances and energies, per Co, are from rougher runs with fewer k-points, on the structure relaxed from parallel spins. With the two compared states relaxed and with the full k-points, this state lies 24 meV per Co below parallel spins. The list leaves out further states, from −13.4 up."]}}